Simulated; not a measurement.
{"formula": "Ca2IrH5", "space_group": "I4mm", "property": "effective masses", "method": {"name": "r²SCAN without spin–orbit coupling or phonons, as the bare bands' conductivity masses, averaged over each edge's carriers at 300 K", "program": "The DFT code and BoltzTraP2 26.3.1", "known_error": "In our tests against HSE06 with spin–orbit coupling, r²SCAN's mean masses were 8% off for the electrons of 12 semiconductors and 13% off for the holes of nine, which were mostly too light."}, "notes": ["A carrier's mass is the harmonic mean over directions.", "The distance to the next band is the least at one k-point, among the states within 0.1 eV of the edge.", "Coordinates of k are in the reciprocal axes of the conventional cell."], "values": {"electron_mass_mₑ": 0.65, "electron_masses_by_direction_mₑ": {"in the ab plane": 0.71, "along c": 0.55}, "electron_density_of_states_mass_mₑ": 1.0, "effective_density_of_conduction_states_at_300_K_per_cm3": 2.6e+19, "conduction_bottom_at": "zone-boundary point k = (0.5, 0.5, 0)", "distance_to_the_next_conduction_band_eV": 1.42, "hole_mass_mₑ": 1.3, "hole_masses_by_direction_mₑ": {"in the ab plane": 1.4, "along c": 1.2}, "hole_density_of_states_mass_mₑ": 2.5, "effective_density_of_valence_states_at_300_K_per_cm3": 9.7e+19, "valence_top_at": "zone-boundary point k = (0.5, 0.5, 0)", "distance_to_the_next_valence_band_eV": 2.27}, "structure": {"cell": {"a": 5.029, "c": 7.429}, "sites": [["Ca", "4b", 0, 0.5, 0], ["Ir", "2a", 0, 0, 0.2455], ["H", "2a", 0, 0, 0.0102], ["H", "8c", 0.2349, 0.2349, 0.2563]], "relaxed_in": "r²SCAN", "starting_structure": "a calculated one, made by putting other elements into a structure from the Materials Project or the Crystallography Open Database and relaxing it with the learned potential PET-OMat"}, "ground_state": {"method": "r²SCAN", "program": "dft", "energy_above_hull_meV_per_atom": 0, "magnetic_order": "none"}, "notes_on_the_results": {"notes": ["The remaining notes are on the crystal's structure and ground state.", "At its size, the gap in r²SCAN is typically 20 to 40% too narrow, by our tests, and can be under half the real one."]}, "run_times": {"this_property": ["r²SCAN single point with band energies, 4 runs (8 atoms, 5×5×5 k-mesh): from 4 s (bands at 4 k-points) to 13 s (bands at 59 k-points) on 4 vCPUs, summing to 37 s.", "r²SCAN single point with band energies, 2 runs (8 atoms, 5×5×5 k-mesh, bands at 320 k-points): 5 to 6 s each on 16 vCPUs (Intel Xeon).", "BoltzTraP2, band interpolation and Boltzmann transport (8 atoms, 2 bands, 444 irreducible k-points): 19 s on 4 vCPUs (Intel Xeon).", "Together these used 6.7 vCPU-minutes."]}}